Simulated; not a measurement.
{"formula": "C10H12N2O8S2", "space_group": "P-1", "property": "Bader charges", "method": {"name": "r²SCAN+rVV10, with Bader's analysis of the density", "program": "our DFT code", "known_error": "In our tests on over 100 crystals, our DFT code's and VASP's mean charges of an element differed by 0.01 e in the median, and by about 0.3 e at most, in perchlorates, where our DFT code's match a calculation with all the electrons."}, "notes": ["Sites are numbered by element in the order of the structure's list, and are given only where an element's atoms differ by 0.05 e or more.", "A Bader charge is not an oxidation state: in a salt it's usually smaller, and in an alloy it also counts how the atoms share the space.", "Our own script averages the atoms' charges, and gives any maximum of the density on a bond between two like atoms of a non-metal or metalloid to those atoms.", "The remaining notes are on the crystal's structure and ground state.", "In a crystal of molecules, the gap in r²SCAN+rVV10 was typically 35 to 45% narrower than by G₀W₀ in our tests."], "structure": {"cell": {"a": 6.837, "b": 6.81, "c": 7.863, "alpha": 71.51, "beta": 87.27, "gamma": 78.82}, "sites": [["C", "2i", 0.0399, 0.2384, 0.0243], ["C", "2i", 0.0487, 0.2567, 0.3684], ["C", "2i", 0.1209, 0.782, 0.6964], ["C", "2i", 0.125, 0.7923, 0.8699], ["C", "2i", 0.2104, 0.2847, 0.2578], ["H", "2i", 0.048, 0.2351, 0.8874], ["H", "2i", 0.0555, 0.2644, 0.5033], ["H", "2i", 0.2494, 0.804, 0.6114], ["H", "2i", 0.2552, 0.8212, 0.9233], ["H", "2i", 0.3201, 0.3072, 0.006], ["H", "2i", 0.3477, 0.3165, 0.2958], ["O", "2i", 0.2419, 0.7907, 0.2892], ["O", "2i", 0.4349, 0.092, 0.7574], ["O", "2i", 0.4521, 0.4063, 0.5291], ["O", "2i", 0.4865, 0.392, 0.8457], ["N", "2i", 0.2005, 0.2768, 0.0904], ["S", "2i", 0.4548, 0.7399, 0.2697]], "relaxed_in": "r²SCAN+rVV10", "starting_structure": "a measured one from the Crystallography Open Database"}, "values": {"mean_charges_e": {"C": 0.21, "H": 0.21, "O": -1.21, "N": -1.37, "S": 3.95}, "charges_of_unlike_sites_e": {"C1": 0.48, "C2": 0.03, "C3": 0.0, "C4": 0.04, "C5": 0.5, "H1": 0.14, "H2": 0.12, "H3": 0.12, "H4": 0.14, "H5": 0.55, "H6": 0.17, "O1": -1.39, "O2": -1.38, "O3": -0.67, "O4": -1.4}, "mean_basin_volumes_Å3": {"C": 10.6, "H": 5.3, "O": 16.7, "N": 12.7, "S": 3.9}}, "ground_state": {"method": "r²SCAN+rVV10", "program": "our DFT code", "energy_above_hull_meV_per_atom": 291, "magnetic_order": "none"}, "run_times": {"this_property": ["Our DFT code, r²SCAN+rVV10 single point with Bader charges (34 atoms, 120 k-points): 17 s on 16 vCPUs (AMD EPYC)."]}}